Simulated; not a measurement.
{"material": "amorphous SiO₂/largely crystalline HfO₂ with an oxide layer of 75% Y and 25% Ga", "family": "dipole layers between amorphous silica and largely crystalline hafnia", "design": {"dopant": "Ga", "codopant": "Y", "share": 75}, "added_cations_1e14_per_cm2": {"Ga": 1.81, "Y": 5.44}, "method": "Learned potentials made this structure. NEP89 quenched the two films, and PET-MAD relaxed them, and then, with every mass set to 25 u, melted the middle of the stack at 5000 K, held it at 3200 K for 4.5 ps, cooled it to 1400 K in 9 ps and then to 100 K, and relaxed it. r²SCAN at 500 eV (PAW, Γ point, dipole correction) then relaxed it for up to 12 steps, towards 0.12 eV/Å. Atoms tagged 0 stayed where the potentials put them, and those tagged 2 moved as one body. The undoped stacks' and crystalline oxides' values were calculated beforehand in the DFT code, with the same PAW files. A threshold shift is the vacuum step of a blank, which is the same stack with a layer of HfO₂, less this stack's.", "check_against_measurements": "This method missed its check: for six elements, differences between mean shifts were 0.32 V off, where 0.25 was allowed and predicting no change gives 0.44. That supports a large change's direction, and not its size. The other quantities are unchecked. No measured shift was compared for Ga. Measured with Y alone, in other stacks: −0.14 V for 0.1 nm of its oxide, and −0.22 V for 0.7 nm (Zheng et al., IEEE Transactions on Electron Devices, 2022).", "limits": "There is no silicon channel, gate metal or fixed charge, and the layer was put at the interface by hand. The potentials have no explicit long-range electrostatics. PET-MAD's energies favour large dipoles more than r²SCAN's do, so it probably exaggerates differences between layers. The slab's free faces can set its gap. The melt's height is fixed by an assumed volume for each oxide, which the added thickness mostly repeats.", "note": "This is one small glass. Its step scatters from glass to glass by 0.6 to 1.2 V, depending on the layer, so only the mean of many is a prediction. A state's shares are as the DFT code divides it among the atoms, and another division would give other shares.", "zero_of_the_shifts": "The blank only adds HfO₂ to HfO₂, which should shift nothing, yet its vacuum step lies 0.26 ± 0.05 V from that of the stack with no layer, for an unknown cause. So the zero of these shifts is unsure by about that much, and those from the blank were mostly more negative than the measured ones. This layer's mean shift is negative from the blank and positive from the stack with no layer, so the calculation doesn't show which way it moves a threshold.", "threshold_shift_of_all_cells_V": {"mean": -0.229, "standard_error": 0.067, "cells": 128, "mean_from_the_stack_with_no_layer": 0.036}, "r2SCAN": {"vacuum_step_hafnia_less_silica_eV": -2.317, "slab_gap_eV": 3.633, "highest_filled_state_shares": {"O": 0.95, "Si": 0.03, "Hf": 0.0, "Y": 0.02, "Ga": 0.0}, "lowest_empty_state_shares": {"O": 0.4, "Si": 0.0, "Hf": 0.59, "Y": 0.0, "Ga": 0.0}, "threshold_shift_V": 1.226, "largest_force_left_eV_per_angstrom": 0.087, "dopants": {"Ga": {"effective_coordination_number": 3.89, "oxygen_bond_angstrom": 1.845, "share_of_its_oxygens_on_Si": 0.0, "share_of_its_oxygens_on_Hf": 0.62}, "Y": {"effective_coordination_number": 5.2, "oxygen_bond_angstrom": 2.275, "share_of_its_oxygens_on_Si": 0.38, "share_of_its_oxygens_on_Hf": 0.58}}, "Si_O_Si_bridges": 44, "oxygens_on_one_Si": 8, "O_O_bonds": 0}, "structure_from_the_learned_potentials": {"cell_angstrom": [10.5, 10.5, 29.0], "elements": "O O O Si O O Si Si O O O O O O Si O O Si Si O O O Si O O Si Si Si Si O O O Si Si O O O O O O O O O Si O Si O O O O O O Si Si Si O Si O Si O Si O O Si O Si Si O O O O O O O Hf Hf O O O Hf O O O Hf O Hf Hf O O O O Hf O Hf O O Hf O Hf O Hf O O Hf O Hf O O O O O O Hf O O O O Hf Hf Hf O O O O O Hf O Hf O O O Hf Hf Hf O O Hf O Hf O O O O O O Y O Y O O O O O O Ga Ga Y Y O Y O O Y O", "tags": "01010100010011000111100111110000001010000111001100110011100000001111001121211112211112222111111121111222212212222111221122211112121121122122112111111111111111111111", "positions_angstrom": [[1.491, 1.993, 8.719], [2.167, 4.662, 9.86], [9.067, 2.102, 5.213], [5.14, 9.898, 13.159], [9.126, 8.83, 7.37], [4.558, 6.882, 12.353], [10.117, 4.784, 8.094], [3.852, 3.66, 6.382], [1.049, 8.034, 7.437], [5.45, 8.517, 9.796], [8.272, 7.332, 5.37], [5.706, 0.946, 7.94], [7.371, 2.098, 9.744], [0.227, 10.214, 8.763], [5.2, 6.271, 6.996], [8.322, 10.027, 5.175], [3.523, 3.583, 7.942], [0.63, 0.927, 9.753], [4.372, 5.587, 13.319], [0.796, 4.248, 12.037], [7.786, 7.869, 10.97], [2.605, 4.09, 5.469], [10.39, 8.672, 8.373], [1.498, 0.321, 10.946], [9.743, 6.298, 11.856], [8.371, 2.257, 11.055], [6.726, 9.033, 10.622], [9.93, 4.805, 11.243], [1.323, 4.971, 5.844], [8.034, 4.657, 5.566], [4.728, 7.453, 5.99], [4.507, 6.543, 8.444], [7.152, 0.854, 8.691], [3.943, 8.838, 6.286], [3.061, 7.841, 10.327], [4.949, 4.838, 6.292], [10.1, 4.831, 9.66], [9.481, 3.463, 7.39], [6.614, 1.457, 5.494], [8.233, 0.871, 7.472], [0.058, 4.29, 5.104], [7.434, 10.055, 9.593], [3.214, 4.695, 12.555], [4.115, 7.969, 9.1], [1.112, 4.947, 7.472], [1.286, 8.006, 5.825], [9.817, 1.659, 10.484], [3.004, 2.698, 10.748], [4.82, 10.1, 5.86], [6.773, 6.34, 7.257], [8.686, 3.835, 11.484], [10.112, 7.831, 9.724], [9.26, 3.594, 5.773], [5.319, 1.043, 6.349], [2.557, 3.174, 9.171], [1.96, 7.58, 12.725], [2.328, 4.07, 11.374], [9.29, 6.03, 7.455], [9.034, 8.709, 5.746], [0.013, 8.662, 5.096], [8.076, 6.075, 6.374], [2.578, 8.879, 5.436], [1.52, 6.485, 5.347], [8.101, 0.973, 5.849], [3.526, 6.075, 14.692], [3.329, 7.871, 11.932], [9.402, 7.808, 11.205], [9.904, 8.945, 12.189], [3.565, 8.89, 7.865], [4.25, 2.17, 5.953], [6.221, 9.77, 11.966], [7.653, 1.812, 12.433], [6.957, 5.366, 23.197], [2.085, 1.956, 16.638], [4.244, 5.603, 23.297], [4.519, 9.592, 19.419], [0.399, 8.54, 17.907], [8.47, 7.515, 19.068], [8.977, 0.039, 18.738], [4.361, 1.7, 23.336], [8.268, 0.252, 23.339], [8.443, 2.95, 15.352], [5.57, 3.53, 19.851], [9.345, 5.679, 19.558], [3.126, 8.647, 18.212], [7.026, 7.294, 22.511], [1.462, 3.559, 21.728], [5.323, 7.316, 23.73], [0.042, 3.484, 23.316], [5.716, 6.448, 16.229], [0.509, 5.448, 18.347], [9.84, 9.004, 19.726], [3.857, 3.606, 17.846], [1.765, 7.088, 18.602], [8.317, 1.306, 21.05], [10.492, 2.686, 17.955], [9.619, 9.074, 23.132], [5.662, 4.762, 13.762], [4.122, 5.068, 19.538], [8.543, 3.854, 20.089], [7.227, 10.305, 17.673], [8.085, 8.052, 23.904], [8.372, 6.176, 21.366], [9.235, 5.103, 22.891], [5.752, 1.95, 21.904], [3.229, 1.362, 14.98], [2.775, 2.11, 22.255], [4.955, 5.39, 21.482], [3.04, 5.814, 17.558], [2.39, 5.016, 22.734], [3.039, 10.492, 23.496], [8.544, 9.007, 21.422], [6.446, 3.872, 21.749], [2.8, 6.591, 20.267], [3.447, 9.605, 21.152], [0.996, 10.246, 19.888], [10.318, 6.763, 23.377], [4.234, 8.93, 22.966], [6.976, 6.962, 17.717], [4.5, 4.78, 16.168], [4.692, 3.651, 23.811], [5.552, 0.011, 23.457], [8.08, 3.29, 22.795], [6.072, 3.663, 16.742], [0.332, 7.26, 20.154], [9.212, 2.085, 19.396], [2.29, 3.887, 19.869], [9.446, 1.795, 22.674], [5.438, 8.966, 14.414], [0.267, 0.346, 23.284], [0.271, 7.541, 15.23], [5.361, 2.209, 18.251], [6.888, 0.11, 21.831], [1.676, 3.857, 17.668], [1.116, 4.294, 15.747], [2.938, 7.344, 23.192], [1.748, 0.214, 21.763], [3.808, 0.798, 18.746], [1.354, 6.821, 21.985], [5.859, 8.764, 21.563], [0.307, 1.934, 21.098], [0.119, 5.096, 21.319], [0.896, 8.79, 22.1], [5.857, 0.885, 16.746], [4.908, 0.939, 13.682], [1.186, 6.011, 14.212], [5.807, 8.789, 17.89], [6.472, 2.673, 14.065], [5.614, 6.241, 18.955], [1.558, 1.343, 13.945], [10.449, 0.047, 16.093], [8.241, 5.291, 17.724], [6.249, 0.244, 19.568], [3.676, 9.408, 12.468], [7.894, 3.656, 16.949], [9.925, 8.769, 16.248], [1.22, 9.879, 12.755], [1.768, 10.483, 17.656], [7.613, 2.157, 18.141], [0.064, 2.144, 15.484], [8.097, 8.724, 16.666], [4.133, 3.139, 15.066], [4.362, 8.279, 16.052], [3.046, 10.038, 15.811]]}, "structure_after_r2SCAN": {"cell_angstrom": [10.5, 10.5, 29.0], "elements": "O O O Si O O Si Si O O O O O O Si O O Si Si O O O Si O O Si Si Si Si O O O Si Si O O O O O O O O O Si O Si O O O O O O Si Si Si O Si O Si O Si O O Si O Si Si O O O O O O O Hf Hf O O O Hf O O O Hf O Hf Hf O O O O Hf O Hf O O Hf O Hf O Hf O O Hf O Hf O O O O O O Hf O O O O Hf Hf Hf O O O O O Hf O Hf O O O Hf Hf Hf O O Hf O Hf O O O O O O Y O Y O O O O O O Ga Ga Y Y O Y O O Y O", "tags": "01010100010011000111100111110000001010000111001100110011100000001111001121211112211112222111111121111222212212222111221122211112121121122122112111111111111111111111", "positions_angstrom": [[1.491, 1.993, 8.719], [2.123, 4.63, 9.827], [9.067, 2.102, 5.213], [5.284, 9.804, 13.0], [9.126, 8.83, 7.37], [4.62, 6.808, 12.113], [10.117, 4.784, 8.094], [3.852, 3.66, 6.382], [1.049, 8.034, 7.437], [5.448, 8.505, 9.767], [8.272, 7.332, 5.37], [5.706, 0.946, 7.94], [7.374, 2.065, 9.761], [0.223, 10.214, 8.736], [5.2, 6.271, 6.996], [8.322, 10.027, 5.175], [3.523, 3.583, 7.942], [0.66, 0.897, 9.738], [4.451, 5.537, 13.098], [0.775, 4.184, 12.007], [7.808, 7.758, 10.838], [2.605, 4.09, 5.469], [10.39, 8.672, 8.373], [1.501, 0.244, 10.923], [9.75, 6.241, 11.833], [8.42, 2.188, 11.031], [6.791, 8.963, 10.503], [9.89, 4.746, 11.228], [1.323, 4.971, 5.844], [8.034, 4.657, 5.566], [4.728, 7.453, 5.99], [4.507, 6.543, 8.444], [7.152, 0.854, 8.691], [3.943, 8.838, 6.286], [3.019, 7.835, 10.239], [4.949, 4.838, 6.292], [10.063, 4.78, 9.656], [9.481, 3.463, 7.39], [6.614, 1.457, 5.494], [8.233, 0.871, 7.472], [0.058, 4.29, 5.104], [7.482, 10.0, 9.492], [3.167, 4.711, 12.463], [4.114, 7.968, 9.067], [1.112, 4.947, 7.472], [1.286, 8.006, 5.825], [9.865, 1.671, 10.437], [3.02, 2.673, 10.71], [4.82, 10.1, 5.86], [6.773, 6.34, 7.257], [8.656, 3.775, 11.496], [10.161, 7.801, 9.712], [9.26, 3.594, 5.773], [5.319, 1.043, 6.349], [2.552, 3.156, 9.142], [2.045, 7.548, 12.634], [2.296, 4.013, 11.318], [9.29, 6.03, 7.455], [9.034, 8.709, 5.746], [0.013, 8.662, 5.096], [8.076, 6.075, 6.374], [2.578, 8.879, 5.436], [1.52, 6.485, 5.347], [8.101, 0.973, 5.849], [3.664, 6.057, 14.487], [3.386, 7.842, 11.809], [9.408, 7.742, 11.164], [9.867, 8.876, 12.171], [3.565, 8.89, 7.865], [4.25, 2.17, 5.953], [6.383, 9.733, 11.845], [7.797, 1.632, 12.396], [7.152, 5.157, 22.778], [2.222, 1.769, 16.33], [4.44, 5.394, 22.878], [4.691, 9.397, 18.999], [0.555, 8.365, 17.497], [8.654, 7.338, 18.66], [9.154, -0.142, 18.286], [4.556, 1.491, 22.917], [8.464, 0.042, 22.92], [8.608, 2.798, 15.045], [5.762, 3.337, 19.445], [9.518, 5.491, 19.146], [3.289, 8.448, 17.795], [7.221, 7.084, 22.091], [1.658, 3.35, 21.308], [5.518, 7.107, 23.311], [0.238, 3.274, 22.897], [5.928, 6.3, 15.826], [0.684, 5.258, 17.962], [10.005, 8.817, 19.298], [4.057, 3.431, 17.478], [1.917, 6.895, 18.208], [8.515, 1.083, 20.634], [10.628, 2.53, 17.555], [9.814, 8.864, 22.713], [5.709, 4.667, 13.52], [4.305, 4.886, 19.144], [8.712, 3.652, 19.692], [7.375, 10.142, 17.252], [8.28, 7.842, 23.484], [8.567, 5.967, 20.947], [9.43, 4.894, 22.471], [5.947, 1.74, 21.484], [3.331, 1.26, 14.648], [2.97, 1.9, 21.836], [5.15, 5.181, 21.063], [3.202, 5.621, 17.197], [2.586, 4.806, 22.315], [3.234, 10.283, 23.077], [8.739, 8.798, 21.002], [6.642, 3.662, 21.329], [2.97, 6.403, 19.866], [3.636, 9.402, 20.734], [1.177, 10.05, 19.474], [10.513, 6.554, 22.957], [4.429, 8.721, 22.547], [7.156, 6.821, 17.292], [4.685, 4.662, 15.836], [4.887, 3.441, 23.392], [5.748, -0.198, 23.037], [8.275, 3.081, 22.376], [6.256, 3.477, 16.301], [0.498, 7.077, 19.751], [9.386, 1.884, 18.991], [2.474, 3.695, 19.465], [9.641, 1.586, 22.254], [5.638, 8.851, 14.218], [0.462, 0.136, 22.865], [0.351, 7.295, 14.952], [5.521, 2.024, 17.859], [7.084, -0.099, 21.412], [1.862, 3.661, 17.301], [1.271, 4.102, 15.409], [3.133, 7.134, 22.773], [1.943, 0.004, 21.344], [3.991, 0.589, 18.307], [1.55, 6.611, 21.566], [6.054, 8.555, 21.144], [0.492, 1.742, 20.671], [0.312, 4.886, 20.894], [1.092, 8.58, 21.68], [6.045, 0.756, 16.314], [5.048, 0.844, 13.482], [1.302, 5.819, 13.942], [5.969, 8.617, 17.497], [6.557, 2.536, 13.93], [5.763, 6.052, 18.5], [1.674, 1.327, 13.634], [10.626, -0.167, 15.569], [8.393, 5.131, 17.349], [6.418, 0.053, 19.158], [3.813, 9.34, 12.339], [8.062, 3.49, 16.627], [10.039, 8.599, 15.85], [1.203, 9.76, 12.734], [1.921, 10.269, 17.235], [7.763, 1.973, 17.774], [0.18, 2.021, 15.14], [8.229, 8.552, 16.266], [4.207, 3.037, 14.766], [4.44, 8.068, 15.7], [3.146, 9.872, 15.377]]}, "run_times": ["melt and quench of 2 cells with the learned potential PET-MAD, 64 runs (164 atoms): 2,831 to 5,038 s each on 4 vCPUs (AMD EPYC, Intel Xeon).", "r²SCAN relaxation, 128 runs (164 atoms): 103 to 878 s each on 16 vCPUs (AMD EPYC, Intel Xeon).", "HSE06 single point, 4 runs (164 atoms): 434 to 702 s each on 16 vCPUs (AMD EPYC, Intel Xeon)."]}